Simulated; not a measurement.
{"formula": "La4Ag2ZnAl", "space_group": "R-3m", "property": "electric field gradients and quadrupole couplings", "method": {"name": "r²SCAN", "program": "dft", "known_error": "In our tests on 74 crystals, none a known magnet or with a U, 83 quadrupole couplings lay typically 10% from the measured ones, but small ones can be far off, and in four salts with nearly degenerate d orbitals Fe's Mössbauer splittings were mostly 1.6 to 3 times too large."}, "notes": ["The gradients are for atoms at rest. Vzz is the tensor's principal value of largest size. A coupling is the size of eQVzz/h, for the isotope's tabulated quadrupole moment Q (Stone, IAEA, INDC(NDS)-0833, 2021). A site's number counts its element's sites in the structure's order.", "The gradients are those of the magnetic state, whose order, uneven filling of the orbitals or slight distortion can give a site a gradient or an asymmetry that the structure's symmetry forbids. Where it makes a site's atoms differ, the largest is given. An NQR line leaves out the hyperfine field of that order, which would split it."], "caution": "Some of these results are doubtful; see the notes after them.", "structure": {"cell": {"a": 5.39, "c": 26.377}, "sites": [["La", "6c", 0, 0, 0.1226], ["La", "6c", 0, 0, 0.3728], ["Ag", "6c", 0, 0, 0.247], ["Zn", "3a", 0, 0, 0], ["Al", "3b", 0, 0, 0.5]], "relaxed_in": "r²SCAN", "starting_structure": "a calculated one from the Alexandria database"}, "values": {"sites": {"La1": {"Vzz_1e21_V_per_m2": 2.41, "asymmetry": 0.0, "isotope": "139La", "quadrupole_coupling_size_MHz": 12.0, "highest_NQR_line_MHz": 2.57}, "La2": {"Vzz_1e21_V_per_m2": -2.92, "asymmetry": 0.0, "isotope": "139La", "quadrupole_coupling_size_MHz": 14.5, "highest_NQR_line_MHz": 3.12}, "Ag": {"Vzz_1e21_V_per_m2": -0.02}, "Zn": {"Vzz_1e21_V_per_m2": 1.27, "asymmetry": 0.0, "isotope": "67Zn", "quadrupole_coupling_size_MHz": 3.76, "highest_NQR_line_MHz": 1.13}, "Al": {"Vzz_1e21_V_per_m2": -0.37, "asymmetry": 0.0, "Vzz_axis": "along c (towards a neighbouring La)", "isotope": "27Al", "quadrupole_coupling_size_MHz": 1.31, "highest_NQR_line_MHz": 0.393}}}, "ground_state": {"method": "r²SCAN", "program": "dft", "energy_above_hull_meV_per_atom": 39, "magnetic_order": "ferromagnetic", "kind_of_order_is_decided_in_this_method": false}, "notes_on_the_results": {"notes": ["By Löwdin's projections, Al's p orbital along the axis of Vzz holds 0.83 electrons, and the two across it 0.80 each on average. These counts move charge from anions to cations, so they compare only between sites with like neighbours, and to about 0.03 electron. In our tests an imbalance of under 0.2 electron followed the gradient poorly.", "At La1, La2, Ag and Zn, a coarser mesh of k-points may change the gradient by up to a quarter, or by 0.04 × 10²¹ V/m² where it is small.", "At Ag the asymmetry comes out as 0.00. Only Vzz is given as a value, and it shows only that the gradient is near zero, since in a metal so small a one may be mostly the k-mesh's noise.", "The remaining notes are on the crystal's structure and ground state.", "The magnetic order is undecided, since the lowest states are too close to rank with confidence. DFT often gives a metal weak moments that the real one lacks, so this one's may not be real."]}, "run_times": {"this_property": ["r²SCAN single point with electric field gradients, 2 runs (8 atoms, spin-polarised): 26 s (864 k-points) and 65 s (2,048 k-points) on 16 vCPUs (AMD EPYC).", "r²SCAN single point (8 atoms, 500 k-points, spin-polarised): 29 s on 16 vCPUs (AMD EPYC).", "Together these used 32 vCPU-minutes."]}}